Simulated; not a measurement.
{"formula": "CaSc2O4", "space_group": "Fd-3m", "property": "point defect", "of": {"defect": "La on Ca's site"}, "method": {"name": "r²SCAN supercell at one k-point, searched from several starting structures in PBEsol, corrected for its size, and set against HSE06's band edges", "program": "VASP 6.6.1, with our DFT code for the band edges and the permittivity, and pydefect 0.10.1 for the correction"}, "notes": ["Charges from +1 to −1 were calculated, in a supercell of 84 atoms whose images lie 11.1 Å apart. There, at one mean-value k-point, away from Γ, VASP relaxed nine defect structures with PBEsol, and then, with r²SCAN, the best at each charge that the defect held. A relaxation stops, often at its first step in the second functional, once it is predicted to gain under 4 meV more in the first or 8 meV in the second, and that gain is counted. One that runs out of steps may have up to 50 meV left. The size correction (after Kumagai and Oba) uses a static permittivity of 16.3.", "The remaining notes are on the crystal's structure and ground state.", "The gap in r²SCAN is typically 20 to 30% too narrow, by our tests."], "caution": "Some of these results are doubtful; see the notes after them.", "values": {"host_band_gap_eV": 5.57, "stable_charges": [1, 0], "further_charges_may_be_stable": true, "transition_levels": [{"charges": "+1/0", "above_valence_band_eV": null, "below_conduction_band_eV": null}], "formation_energy_with_fermi_level_at_valence_band_top_eV": {"+1": -4.25, "0": null}, "formation_energy_with_fermi_level_in_mid_gap_eV": -1.46, "growth_for_these_energies": {"favours_the_defect": "most", "chemical_potentials_from_elements_at_0_K_eV": {"La": 0.0, "Ca": -0.09}, "in_equilibrium_with": ["the phases into which the crystal would decompose, in its place", "elemental La", "solid CaO from the Materials Project", "solid Sc₂O₃ from the Materials Project", "solid LaScO₃ from the Materials Project"]}, "unpaired_electrons": {"+1": 0, "0": 1}}, "structure": {"origin_choice": 2, "cell": {"a": 9.068}, "sites": [["Ca", "8a", 0.125, 0.125, 0.125], ["Sc", "16d", 0.5, 0.5, 0.5], ["O", "32e", 0.2662, 0.2662, 0.2662]], "relaxed_in": "r²SCAN", "starting_structure": "a calculated one from the Open Quantum Materials Database"}, "ground_state": {"method": "r²SCAN", "program": "our DFT code", "energy_above_hull_meV_per_atom": 25, "magnetic_order": "none"}, "notes_on_the_results": {"notes": ["Aligned by the mean electrostatic potential, HSE06's valence-band top lies 0.70 eV below r²SCAN's, and its conduction-band bottom 0.55 eV above r²SCAN's, whose gap is 4.32 eV with the supercell's settings. Unless it is said below, a deep level stays put while those edges move, so its depth changes by that edge's shift.", "It isn't known whether the defect can turn negative.", "At a charge of +1, it has 4 O at 2.25 Å, where Ca had 4 O at 2.22 Å. At a charge of 0 the defect has the localised electron. 30% of its orbital is on one Sc, with 31% in all on three more Sc and 6% on one La nearby. The first Sc's 6 bonds to O, of 2.09 to 2.15 Å, lengthen by between 0.01 and 0.07 Å.", "These energies put the crystal 8 meV per atom above its competing phases of other formulas, which is within the functional's error, so it is taken as level with them, which narrows the chemical potentials' range or fixes them.", "Where La has a partly filled d or f shell, its levels are less sure, since r²SCAN misplaces such a shell. At a charge of −1 the extra electrons spread widely from each of the search's usual starting structures that settled in PBEsol, whose conduction band lies too low. So three distorted starting structures were relaxed again at a k-point where that band lies 0.33 eV higher. None gave a settled structure with those electrons localised in the gap. A DX centre isn't ruled out.", "These further numbers aren't settled. The distortion that traps the electron costs 0.72 eV, so that its light would peak at 4.72 eV.", "At a charge of 0 the electron is loosely trapped. In our tests such ones came out up to 1.1 eV deeper than in HSE06, so that charge's energy and levels aren't settled.", "These numbers aren't settled, and are only for information. With the Fermi level at the valence-band top, the formation energy came out at 1.19 eV at a charge of 0. A localised carrier's energy is from an orbital of the distorted cell without it, and moves with its band edge from r²SCAN to HSE06. Counted from the valence-band top, the runs put the level (+1/0) at 5.44 eV.", "O₂ is taken as no richer than at 1000 K and 1 bar, and all else is at 0 K. With the Fermi level less than 4.25 eV above the valence-band top its energy is below zero, so it would form until it had pushed the Fermi level back.", "Only the nearest neighbours are listed, so longer bonds may be left out. HSE06 often makes so wide a gap too narrow, by a few tenths of an eV or, in the widest, by over 2 eV, so levels may lie further from one edge or both than is given, and one just inside the true gap may be missed. The edges' error also passes into the formation energies of charged states, and of those with a shallow or localised carrier.", "The remaining notes are on the crystal's structure and ground state.", "The crystal lies 25 meV per atom above another structure of this formula, a measured one (COD 1528585) in space group Pnma."], "on_the_method": {"known_error": "Twenty donors' levels were 0.15 eV from measured ones on average, but the seven deeper than 0.1 eV were 0.4 off and the worst 1.4; formation energies were 0.5 eV off for Schottky and Frenkel pairs, nearly all in halides, and a like calculation of neutral oxygen vacancies was 0.8 eV off."}}, "run_times": {"this_property": ["Our DFT code, r²SCAN single point (14 atoms, 4×4×4 k-mesh): 6 s on 4 vCPUs (Intel Xeon).", "Our DFT code, HSE06 single point with band energies (14 atoms, 3×3×3 k-mesh, bands at 1 k-point): 11 s on 16 vCPUs (Intel Xeon).", "Our DFT code, r²SCAN single point with band energies (14 atoms, 5×5×5 k-mesh, bands at 4 k-points): 6 s on 4 vCPUs (Intel Xeon).", "Our DFT code, r²SCAN DFPT Γ-point phonons, permittivity and Born charges with their ground state (14 atoms, 4×4×4 k-mesh, further k-points of its own for the field's response): 21 s on 16 vCPUs (AMD EPYC).", "pydefect, finite-size charge corrections, 12 runs: 1 to 2 s each on 4 vCPUs, summing to 22 s.", "Its runs, timed or not, include those on the perfect crystal, and any on an element, but not those behind its hull of competing phases."]}}